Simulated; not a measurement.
{"formula": "Mg2ZrFeRh4", "space_group": "P4/mmm", "property": "relaxed structure and formation energy", "method": {"name": "r²SCAN", "program": "dft", "known_error": "On magnetic metals in our tests, it missed measured formation enthalpies by 0.08 eV per atom and volumes by 2% on average. Its competing phases and elements may have used any of our builds. Put on one zero, their energies agreed within 0.13 meV per atom in nine of ten, but about one magnetic run in fifty ended in another state."}, "notes": ["A learned potential took the relaxation's first steps, and DFT finished it. No distortion of lower symmetry was looked for, except any that an order of spins or orbitals brings, so the crystal may be unstable against one.", "The hull is built from a list of measured and predicted phases of these elements, in the same method. Most of those were relaxed by a learned potential and then loosely by DFT, which in a few left the potential's cell as it was.", "In our tests the cohesive energies of 22 transition metals missed by 0.4 eV per atom on average, and a compound carries its elements' errors in proportion.", "The states at the Fermi level are averaged over about 0.1 eV.", "A label such as Mg1 counts that element's sites, in the structure's order.", "Our list of phases has no other structure of this formula, so none was compared.", "r²SCAN puts the magnetic metals Cr, Fe and Co too low in energy beside many of their compounds, so one that has been made can seem unstable, most of all where that element is among its competing phases. In our tests, the formation energies of CoSb, Co₂P, Zr₂Co, HfCo₂, FeGe, FeSi and Cr₃Si lay about 0.1 to 0.2 eV per atom above measured ones, but those of Pt's alloys with Cr or Fe (CrPt₃, FePt, FePt₃ and Fe₃Pt) lay about as far below.", "r²SCAN can give a metal moments that are too large, or that the real one lacks, and can choose the wrong order."], "structure": {"cell": {"a": 4.382, "c": 6.237}, "sites": [["Mg", "1a", 0, 0, 0], ["Mg", "1d", 0.5, 0.5, 0.5], ["Zr", "1b", 0, 0, 0.5], ["Fe", "1c", 0.5, 0.5, 0], ["Rh", "4i", 0, 0.5, 0.2384]], "relaxed_in": "r²SCAN", "before_relaxation": {"source": "a calculated one from the Open Quantum Materials Database", "space_group": "P4/mmm", "cell": {"a": 4.413, "c": 6.29}, "sites": [["Mg", "1a", 0, 0, 0], ["Mg", "1d", 0.5, 0.5, 0.5], ["Zr", "1b", 0, 0, 0.5], ["Fe", "1c", 0.5, 0.5, 0], ["Rh", "4i", 0, 0.5, 0.2377]]}}, "values": {"formation_energy_eV_per_atom": -0.624, "energy_above_hull_meV_per_atom": 14, "cohesive_energy_eV_per_atom": 5.07, "band_gap_eV": 0.0, "states_at_fermi_level_per_eV_per_atom": 0.19, "unenhanced_sommerfeld_coefficient_mJ_per_K2_per_mol_of_atoms": 0.45, "density_g_per_cm3": 8.42, "volume_Å3_per_atom": 14.97, "magnetic_order": "ferromagnetic", "kind_of_order_is_decided_in_this_method": true, "net_moment_μB_per_formula_unit": 4.26, "dimensions_of_bonding": 3, "is_polar": false, "nearest_neighbours_Å": {"Fe–Rh": 2.65, "Mg–Rh": 2.65, "Zr–Rh": 2.73}, "neighbours": {"Mg1": "8 Rh at 2.65 Å, 4 Fe at 3.10 Å and 2 Zr at 3.12 Å", "Mg2": "8 Rh at 2.73 Å, 4 Zr at 3.10 Å and 2 Fe at 3.12 Å", "Zr": "8 Rh at 2.73 Å and 6 Mg (4 at 3.10 and 2 at 3.12 Å)", "Fe": "8 Rh at 2.65 Å and 6 Mg (4 at 3.10 and 2 at 3.12 Å)", "Rh": "4 Mg (2 at 2.65 and 2 at 2.73 Å), 2 Fe at 2.65 Å, 2 Zr at 2.73 Å and 5 Rh (1 at 2.97 and 4 at 3.10 Å)"}, "lowest_mixture_of_other_formulas": [{"formula": "MgFe2Rh3", "space_group": "P4/mmm", "share_of_atoms": 0.375, "formation_energy_eV_per_atom": -0.373, "structure_is_from": "Alexandria"}, {"formula": "Mg2ZrRh3", "space_group": "P-3m1", "share_of_atoms": 0.375, "formation_energy_eV_per_atom": -0.762, "structure_is_by_analogy": true}, {"formula": "MgZrRh2", "space_group": "Fm-3m", "share_of_atoms": 0.25, "formation_energy_eV_per_atom": -0.85, "structure_is_from": "the Materials Project"}], "energy_above_that_mixture_meV_per_atom": 14}, "notes_on_the_results": {"notes": ["The formation energy is relative to hcp Mg, ω-Zr (lower in r²SCAN than its usual form), ferromagnetic bcc Fe and fcc Rh.", "Its electrons could fill whole bands, but these overlap the next by at least 1.68 eV."]}, "run_times": {"relaxation_and_ground_state": ["The learned potential PET-OMat, first guess at the structure, which DFT may not use (8 atoms): 8 s on 4 vCPUs (AMD EPYC).", "r²SCAN single point, 8 runs: from 9 s (8 atoms, 72 k-points, spin-polarised) to 27 s (8 atoms, 720 k-points, spin-polarised) on 4 vCPUs (AMD EPYC), summing to 2.4 min.", "r²SCAN single point, 4 runs (spin-polarised): from 10 s (16 atoms, 128 k-points, light settings) to 22 s (16 atoms, 384 k-points) on 16 vCPUs (AMD EPYC), summing to 56 s.", "r²SCAN relaxation (8 atoms, 288 k-points, spin-polarised, 5 steps): 13 s on 16 vCPUs (AMD EPYC).", "r²SCAN single point with band energies (8 atoms, 720 k-points, bands at 186 k-points, spin-polarised): 12 s on 16 vCPUs (AMD EPYC).", "Together these used 32 vCPU-minutes."]}}